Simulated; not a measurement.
{"formula": "TmNpO4", "space_group": "R-3m", "property": "effective masses", "method": {"name": "r²SCAN without spin–orbit coupling or phonons, as the bare bands' conductivity masses, averaged over each edge's carriers at 300 K", "program": "Our DFT code and BoltzTraP2 26.3.1", "known_error": "We have no test on magnets or on bands as narrow as its electrons', whose masses depend strongly on the functional, and whose real carriers often hop as small polarons."}, "notes": ["A carrier's mass is the harmonic mean over directions.", "The distance to the next band is the least at one k-point, among the states within 0.1 eV of the edge.", "The masses are averaged over magnetic domains.", "A density-of-states mass is that of one band with both spins which would hold as many carriers.", "Real 4f levels, which are left out, can lie within the gap, and then take the place of a band edge.", "The moments are held in their order, which a real crystal may have lost at 300 K. Another order, even of nearly the same energy, can halve or double a heavy mass.", "In reality an actinide's 5f bands are much changed by spin–orbit coupling and by correlation, which are left out, so the figures for any edge that is made of them are only a rough guide.", "Coordinates of k are in the reciprocal axes of the conventional cell.", "The remaining notes are on the crystal's structure and ground state.", "Tm is calculated as trivalent, with its 4f electrons held in the core, so their moment and levels are left out. Its PAW file is pslibrary's, regenerated with an added f projector that was set by agreement with VASP.", "Tm's empty 4f level may really lie below the conduction band, and narrow the gap.", "A partly filled 5f shell has several states in r²SCAN, and a calculation can end in one that is up to 0.1 eV per atom above the lowest, with another gap and another ranking of the magnetic orders.", "The ground state's moments on neptunium are the spins alone, without the orbital moments that spin–orbit coupling brings. The real moments on neptunium, and their order, may be quite different, or they may vanish.", "r²SCAN puts the filled 5f levels of neptunium too high and the empty ones too low, so the real gap may be much wider than r²SCAN's, as it was by 1.5 to 2 eV in our tests of three dioxides.", "r²SCAN can choose the wrong magnetic order, or give one to a crystal that really has none."], "caution": "Some of these results are doubtful; see the notes after them.", "structure": {"cell": {"a": 3.823, "c": 17.576}, "sites": [["Tm", "3a", 0, 0, 0], ["Np", "3b", 0, 0, 0.5], ["O", "6c", 0, 0, 0.1299], ["O", "6c", 0, 0, 0.3796]], "relaxed_in": "r²SCAN", "starting_structure": "a calculated one from the Alexandria database"}, "values": {"electron_mass_mₑ": 7.9, "electron_masses_by_direction_mₑ": {"in the ab plane": 11, "along c": 4.9}, "electron_density_of_states_mass_mₑ": 7.4, "effective_density_of_conduction_states_at_300_K_per_cm3": 5.1e+20, "conduction_bottom_at": "near k = (0.23, 0, 1.34)", "distance_to_the_next_conduction_band_of_its_spin_eV": 0.09, "distance_to_the_conduction_bottom_of_the_other_spin_eV": 0.73, "hole_mass_mₑ": 2.4, "hole_masses_by_direction_mₑ": {"in the ab plane": 2.6, "along c": 2.1}, "hole_density_of_states_mass_mₑ": 1.5, "effective_density_of_valence_states_at_300_K_per_cm3": 4.6e+19, "valence_top_at": "Γ", "distance_to_the_next_valence_band_of_its_spin_eV": 0.22, "distance_to_the_valence_top_of_the_other_spin_eV": 1.81}, "ground_state": {"method": "r²SCAN", "program": "our DFT code", "energy_above_hull_meV_per_atom": 0, "magnetic_order_without_4f_moments": "ferromagnetic", "kind_of_order_is_decided_in_this_method": false}, "notes_on_the_results": {"notes": ["HSE06 puts the conduction bottom at zone-boundary point k = (0.5, 0, 0.5), so the electrons' masses may differ from these.", "The gap of these bands, 0.60 eV, is well under HSE06's, 2.56, so their edges may be other states than the real ones, or have other shapes.", "The remaining notes are on the crystal's structure and ground state.", "A distortion to a lower symmetry strains the crystal by up to 2.2% and shifts atoms by up to 0.02 Å, which is averaged out in the structure that is given."]}, "run_times": {"this_property": ["Our DFT code, r²SCAN single point with band energies, 4 runs (6 atoms, 500 k-points, spin-polarised): from 24 s (bands at 295 k-points) to 45 s (bands at 320 k-points) on 16 vCPUs (Intel Xeon), summing to 2.0 min.", "Our DFT code, r²SCAN single point with band energies, 2 runs (6 atoms, 500 k-points, spin-polarised): 67 s (bands at 39 k-points) and 74 s (bands at 1 k-point) on 4 vCPUs (Intel Xeon).", "BoltzTraP2, band interpolation and Boltzmann transport (6 atoms, 4 bands, 498 irreducible k-points): 12 s on 4 vCPUs (Intel Xeon).", "Together these used 43 vCPU-minutes."]}}